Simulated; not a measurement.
{"formula": "Ba2AuGa2", "space_group": "C2/c", "property": "plasma frequency and Fermi velocity", "method": {"name": "r²SCAN", "program": "The DFT code and BoltzTraP2 26.3.1", "known_error": "In our tests on 28 metals, its plasma frequencies missed the measured ones by 13% in the median and were mostly too high, most of all in the magnets Fe and FeSn, at 1.7 and 2.6 times the measured."}, "notes": ["BoltzTraP2 interpolated the bands from 523 irreducible k-points. The sums over the Fermi surface are at 300 K, without spin–orbit coupling. The plasma frequency is Drude's, unscreened. All electrons are taken to have one mean free path λ, which isn't calculated. Correlations that make electrons heavier are left out."], "structure": {"cell": {"a": 11.107, "b": 7.445, "c": 7.442, "beta": 109.64}, "sites": [["Ba", "8f", 0.1821, 0.0606, 0.1657], ["Au", "4e", 0, 0.7116, 0.25], ["Ga", "8f", 0.0564, 0.3716, 0.4374]], "relaxed_in": "r²SCAN", "starting_structure": "a calculated one from the Alexandria database"}, "values": {"plasma_frequency_eV": 2.32, "rms_fermi_velocity_1e5_m_per_s": 3.64, "resistivity_times_mean_free_path_1e-16_ohm_m2": 35.2, "lowest_plasma_frequency_eV": 1.92, "highest_plasma_frequency_eV": 2.83, "resistivity_times_mean_free_path_along_best_axis_1e-16_ohm_m2": 25.8, "resistivity_times_mean_free_path_along_worst_axis_1e-16_ohm_m2": 44.2}, "ground_state": {"method": "r²SCAN", "program": "dft", "energy_above_hull_meV_per_atom": 91, "magnetic_order": "none"}, "notes_on_the_results": {"notes": ["The plasma frequency is 2.83 eV at 7° from c, 2.10 at 7° from the normal to the bc plane and 1.92 along b, with a root mean square of 2.32. On their own k-mesh, these sums have 0.45 states per eV and atom at the Fermi level.", "The resistivity times λ is 25.8 × 10⁻¹⁶ Ω m² at 6° from c, 42.0 at 6° from the normal to the bc plane and 44.2 along b, with a harmonic mean of 35.2."]}, "run_times": {"this_property": ["r²SCAN single point with band energies, 5 runs (10 atoms, 180 k-points): from 14 s (bands at 84 k-points) to 21 s (bands at 320 k-points) on 16 vCPUs, summing to 87 s.", "BoltzTraP2, band interpolation and Boltzmann transport, 3 runs (10 atoms, 4 bands): from 3 s (84 irreducible k-points) to 4 s (523 irreducible k-points) on 4 vCPUs (Intel Xeon), summing to 10 s.", "Together these used 24 vCPU-minutes."]}}